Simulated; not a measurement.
{"formula": "CrNi2Rh3", "space_group": "Cmmm", "property": "orbital make-up of the electronic states", "method": {"name": "r²SCAN, with Löwdin's projections of the states", "program": "our DFT code", "known_error": "In our tests on 61 crystals, our DFT code and VASP agreed within 0.05 eV on a centre and 1 point on a share nine times in ten, but another choice of orbitals often changes a share by 10 to 60% of itself, and typically moves a centre by 0.1 eV, or by 0.3 for an early metal's d and 0.7 for a metal's p."}, "notes": ["Our DFT code projects the states on free atoms' orbitals, made orthogonal by Löwdin's method, and our own script averages over energy, so counts and shares are approximate.", "A shell's centre is the mean energy of the middle 80% of its filled states, over all its element's atoms, and its marks are the means around their 10% and 90% points. Its count includes its share of the bonds, so a formally empty shell has one too.", "Energies are from the Fermi level, and states are counted down to −12 eV, or −17 for Cr 3d. A shell may have gaps between its marks, so its centre is a mean and needn't be a level. Weight in a distant band can pull a mark far out, and the centre too.", "Densities of states are of both spins, and are converged to about 5%, except beside narrow peaks and in dips. Those at the Fermi level are averaged over about 0.1 eV, so beside a steep edge they take in its tail.", "The rest of the states lies in shells that aren't named, such as most elements' outer s, or in no orbital, as between the atoms. Most metals' empty p shells aren't projected on, so their neighbours' counts and shares take in part of that weight.", "The remaining notes are on the crystal's structure and ground state.", "r²SCAN puts the magnetic metals Cr, Fe and Co too low in energy beside many of their compounds, so one that has been made can seem unstable, most of all where that element is among its competing phases.", "r²SCAN can give a metal moments that are too large, or that the real one lacks, and can choose the wrong order."], "structure": {"cell": {"a": 3.768, "b": 11.302, "c": 7.168}, "sites": [["Cr", "4i", 0, 0.3415, 0], ["Ni", "2a", 0, 0, 0], ["Ni", "2d", 0, 0, 0.5], ["Ni", "4j", 0, 0.3286, 0.5], ["Rh", "4l", 0, 0.5, 0.2554], ["Rh", "8n", 0, 0.1663, 0.2491]], "relaxed_in": "r²SCAN", "starting_structure": "a calculated one from the Alexandria database"}, "values": {"filled_shells": {"Cr 3d": {"electrons_per_atom": 4.9, "centre_eV": -2.46, "lower_mark_eV": -4.8, "upper_mark_eV": -0.6}, "Ni 3d": {"electrons_per_atom": 8.7, "centre_eV": -2.26, "lower_mark_eV": -4.3, "upper_mark_eV": -0.7}, "Rh 4d": {"electrons_per_atom": 8.3, "centre_eV": -3.03, "lower_mark_eV": -5.2, "upper_mark_eV": -0.7}}, "states_at_the_fermi_level_per_eV_per_atom": 0.97, "mean_states_per_eV_per_atom_in_ranges_from_the_fermi_level": {"−1.5 to 0 eV": 1.45, "−0.3 to 0 eV": 0.96, "0 to 0.3 eV": 1.12, "0 to 1.5 eV": 0.88}, "shares_at_the_fermi_level_percent": {"Rh 4d": 41, "Ni 3d": 36, "Cr 3d": 15, "the rest": 8}, "states_at_the_fermi_level_per_eV_per_atom_of_its_element": {"Cr 3d": 0.88, "Ni 3d": 1.04, "Rh 4d": 0.8}}, "ground_state": {"method": "r²SCAN", "program": "our DFT code", "energy_above_hull_meV_per_atom": 71, "magnetic_order": "ferrimagnetic"}, "notes_on_the_results": {"notes": ["Within 1.5 eV of the Fermi level the density of states, per eV and atom and averaged over about 0.1 eV, is highest (2.16) at the lower end of that range. Within 1.5 eV of the Fermi level it is lowest (0.54) at the upper end of that range."]}, "run_times": {"this_property": ["Our DFT code, r²SCAN single point with density of states (12 atoms, 500 k-points, 2,916-point k-mesh for the density of states, spin-polarised): 78 s on 16 vCPUs (AMD EPYC)."]}}